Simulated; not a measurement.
{"material": "I4₁/amd Mo₂N(001) on I4/mcm Ta₂B(001)", "family": "joints between two conductors", "design": {"substrate": "Ta2B", "film": "Mo2N", "fit": 1}, "method": "One abrupt interface between two stoichiometric slabs in vacuum, at 0 K, with the film strained to the substrate. Indices are on the axes of each space group's standard setting. Each crystal was relaxed beforehand in r²SCAN+rVV10 in VASP. The learned potential PET-MAD ranked its faces and endings, and with D3 chose the arrangement, and but for magnetic metals and some other magnets set the film's thinning and inner displacements and each slab's far face, which DFT holds as they are. r²SCAN+rVV10 in our DFT code (PAW, 480 eV, dipole correction) relaxed up to 6 Å on each side of the interface, and the same atoms of each slab alone, for up to three pairs of endings. The values are those of the pair with the highest work of separation less the cost of its two cuts, which is the potential's less what the bare slabs gain in DFT.", "check_against_measurements": {"summary": "The works were compared with published values for 30 pairs. The 6 pairs of solid elements, whose values rest on estimated surface energies, were 0.27 J/m² off (root mean square), but the 24 of a metal on a carbide, nitride or boride, mostly measured as liquid drops and then raised by 28% (the median by which the solid metals' calculated surface energies exceed their liquids' measured surface tensions), were 1.3 J/m² too high on average, and their differences hardly beat predicting none (1.15 against 1.26 J/m²). The work functions of 41 faces, nearly all of elements, were 0.31 eV off, and 0.11 eV too low on average. Works between other compounds, and the distance, are unchecked. About a fifth of the library was added after this comparison: most of its magnets, ordered alloys and semimetals, every crystal of over 24 atoms, and those with Pr, Nd or a noble gas.", "properties": {"work of separation": {"bar": "missed, with an error in a change of 1.18 J/m², against a bar of 0.45 and 1.44 for predicting no change", "least_change_taken_as_resolved": "1.45 J/m²"}, "contact potential": {"bar": "missed, with an error in a change of 0.41 eV, against a bar of 0.30 and 0.82 for predicting no change", "least_change_taken_as_resolved": "0.45 eV"}}}, "warnings": ["Nothing tests how far the two crystals would react in time, or whether this interface could be grown. Other faces, endings or oxygen contents can give very different values."], "substrate": {"formula": "Ta2B", "space_group": "I4/mcm", "lattice_lengths_A": [5.768, 5.768, 4.861], "face": "(001)", "cells_in_the_ending": 1, "outer_planes_before_relaxing": "Ta₄, B₂ at 1.2 Å, Ta₄ at 2.4 Å", "on_the_relaxed_bare_face": "each element's outermost atom lies at a depth of 0.0 Å for Ta and 1.1 Å for B", "bare_work_function_eV": 5.02}, "film": {"formula": "Mo2N", "space_group": "I4_1/amd", "lattice_lengths_A": [4.255, 4.255, 7.913], "face": "(001)", "cells_in_the_ending": 1, "outer_planes_before_relaxing": "Mo₂N, Mo₂N at 2.1 Å", "on_the_relaxed_bare_face": "each element's outermost atom lies at a depth of 0.0 Å for N and 0.4 Å for Mo", "note": "The lattice lengths are the unstrained crystal's, and the bare levels the strained film's.", "bare_work_function_eV": 3.83}, "fit": "2 cells of Mo₂N(001) on 1 of Ta₂B(001), with [1-10] along [010], in 33.3 Å² and 66 atoms; the film is strained by −4.2% and −4.2% in the plane and +6.9% along its normal", "values": {"work_of_separation_J_per_m2": 4.68, "shortest_distance_across_A": 2.18, "contact_potential_eV": -1.2}, "standard_errors": {}, "definitions": {"work_of_separation_J_per_m2": "The energy to part the interface into two relaxed slabs, with the film still strained.", "shortest_distance_across_A": "The shortest distance between an atom of the substrate and one of the film.", "contact_potential_eV": "The film's work function less the substrate's, on the bare faces that join."}, "search": ["the learned potential PET-MAD, with D3's dispersion, relaxed 30 placings of 3 pairs of endings, and has a work of separation of 5.19 J/m² for this one", "Ta₂B ends, before relaxing and in one cell of its face, in Ta₄, B₂ at 1.2 Å, Ta₄ at 2.4 Å", "Mo₂N ends, before relaxing and in one cell of its face, in Mo₂N, Mo₂N at 2.1 Å"], "other_endings": ["in the same DFT with Ta₂B ending in B, Ta₄ at 1.2 Å, B₂ at 2.4 Å (the cut goes through a plane of B₂, and leaves it partly filled, with B), which ranks 0.51 J/m² behind: contact potential −1.41 eV and work of separation 4.16 J/m², with a bare work function of 5.23 eV for Ta₂B and Mo–B nearest across (its joined cell's furthest atom, of B, moved 0.81 Å)", "in the same DFT with Ta₂B ending in B₂, Ta₄ at 1.2 Å, B₂ at 2.4 Å, which ranks 0.93 J/m² behind: contact potential −1.65 eV and work of separation 3.74 J/m², with a bare work function of 5.48 eV for Ta₂B and N–Ta nearest across (its joined cell's furthest atom, of N, moved 0.67 Å)"], "bonding": "shortest distance across 2.18 Å (N–Ta, the film's atom first); contacts within 1.17 times their covalent radii and 0.7 Å of both atoms' shortest: N–Ta 6.0 per nm² at 2.18 Å, Mo–Ta 24.0 per nm² at 2.75–3.14 Å", "structure": {"cell_A": [[5.768, 0.0, 0.0], [0.0, 5.768, 0.0], [0.0, 0.0, 38.4]], "symbols": "B B Ta Ta Ta Ta B B Ta Ta Ta Ta B B Ta Ta Ta Ta B B Ta Ta Ta Ta B B Ta Ta Ta Ta Mo N Mo Mo N Mo Mo N Mo Mo N Mo Mo N Mo Mo N Mo Mo N Mo Mo N Mo Mo N Mo Mo N Mo Mo N Mo Mo N Mo", "substrate_atoms": 30, "positions_from_the_learned_potential_A": [[2.89, 2.88, 7.58], [0.0, 0.0, 7.58], [1.91, 0.98, 8.22], [3.87, 4.79, 8.21], [4.79, 1.91, 8.21], [0.98, 3.87, 8.21], [0.0, 5.77, 9.41], [2.89, 2.88, 9.41], [4.8, 3.85, 10.65], [0.97, 1.92, 10.65], [1.92, 4.8, 10.65], [3.86, 0.97, 10.65], [2.88, 2.88, 11.9], [0.0, 5.77, 11.91], [1.92, 0.96, 13.1], [3.84, 4.81, 13.1], [4.81, 1.92, 13.09], [0.96, 3.85, 13.09], [0.0, 5.77, 14.37], [2.88, 2.88, 14.37], [4.82, 3.83, 15.51], [0.94, 1.94, 15.51], [1.94, 4.82, 15.51], [3.83, 0.94, 15.51], [2.88, 2.88, 16.64], [0.0, 5.77, 16.64], [1.81, 1.07, 17.95], [3.95, 4.7, 17.95], [4.68, 1.8, 17.91], [1.09, 3.97, 17.91], [1.44, 1.42, 30.44], [2.87, 2.88, 30.82], [1.44, 4.33, 30.45], [5.76, 2.87, 28.67], [1.43, 1.43, 28.39], [5.76, 5.76, 28.54], [1.44, 4.31, 26.31], [5.76, 2.87, 26.52], [1.44, 1.43, 26.24], [2.88, 2.87, 24.45], [1.43, 4.31, 24.16], [2.88, 5.76, 24.35], [1.46, 1.4, 22.17], [2.88, 2.87, 22.34], [1.42, 4.3, 22.03], [5.77, 2.88, 20.07], [1.46, 1.42, 20.07], [0.0, 5.76, 20.15], [4.33, 4.31, 30.44], [5.76, 5.76, 30.82], [4.33, 1.44, 30.45], [2.88, 5.76, 28.67], [4.31, 4.31, 28.39], [2.87, 2.87, 28.54], [4.32, 1.43, 26.31], [2.88, 5.76, 26.52], [4.32, 4.32, 26.24], [5.76, 5.76, 24.45], [4.32, 1.44, 24.16], [5.76, 2.87, 24.38], [4.29, 4.34, 22.16], [5.76, 5.76, 22.34], [4.35, 1.46, 22.03], [2.88, 5.77, 20.26], [4.31, 4.34, 20.07], [2.88, 2.88, 20.15]], "relaxed_positions_A": [[2.89, 2.88, 7.58], [0.0, 0.0, 7.58], [1.91, 0.98, 8.22], [3.87, 4.79, 8.21], [4.79, 1.91, 8.21], [0.98, 3.87, 8.21], [0.0, 5.77, 9.41], [2.89, 2.88, 9.41], [4.8, 3.85, 10.65], [0.97, 1.92, 10.65], [1.92, 4.8, 10.65], [3.86, 0.97, 10.65], [2.88, 2.88, 11.9], [0.0, 5.77, 11.91], [1.93, 0.95, 13.07], [3.84, 4.81, 13.07], [4.81, 1.93, 13.08], [0.96, 3.84, 13.08], [0.0, 5.77, 14.31], [2.89, 2.88, 14.31], [4.81, 3.84, 15.5], [0.96, 1.93, 15.5], [1.93, 4.81, 15.5], [3.84, 0.96, 15.5], [2.88, 2.88, 16.69], [0.0, 5.77, 16.69], [1.87, 1.01, 17.94], [3.9, 4.75, 17.94], [4.74, 1.85, 17.9], [1.03, 3.91, 17.9], [1.45, 1.43, 30.48], [2.88, 2.88, 30.87], [1.45, 4.33, 30.5], [5.77, 2.88, 28.71], [1.43, 1.43, 28.44], [5.76, 5.76, 28.58], [1.44, 4.32, 26.35], [5.76, 2.88, 26.56], [1.44, 1.44, 26.29], [2.88, 2.88, 24.54], [1.44, 4.32, 24.19], [2.88, 5.77, 24.38], [1.45, 1.43, 22.21], [2.88, 2.88, 22.39], [1.42, 4.3, 22.04], [5.77, 2.88, 20.23], [1.46, 1.42, 20.05], [-0.0, 5.77, 20.21], [4.33, 4.31, 30.48], [5.76, 5.76, 30.87], [4.33, 1.45, 30.5], [2.88, 5.76, 28.71], [4.32, 4.32, 28.44], [2.88, 2.88, 28.58], [4.33, 1.44, 26.35], [2.88, 5.76, 26.56], [4.32, 4.32, 26.29], [5.77, 5.76, 24.54], [4.33, 1.44, 24.19], [5.77, 2.88, 24.4], [4.31, 4.34, 22.21], [5.77, 5.77, 22.39], [4.34, 1.46, 22.04], [2.88, 5.77, 20.34], [4.3, 4.35, 20.05], [2.88, 2.88, 20.21]], "largest_force_eV_per_A": 0.018}, "run_times": ["structure search with the learned potential PET-MAD and D3 (66 atoms): 161 s on 16 vCPUs (AMD EPYC).", "r²SCAN+rVV10 relaxation of a slab in our DFT code, 7 runs (30 to 66 atoms): 65 to 339 s each on 16 vCPUs (AMD EPYC).", "r²SCAN+rVV10 single point of a slab in our DFT code, 7 runs (30 to 66 atoms): 21 to 124 s each on 16 vCPUs (AMD EPYC, Intel Xeon)."]}